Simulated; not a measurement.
{"formula": "Ba4AgTlI2", "space_group": "P2/m", "property": "Bader charges", "method": {"name": "r²SCAN+rVV10, with Bader's analysis of the density", "program": "our DFT code", "known_error": "In our tests on over 100 crystals, our DFT code's and VASP's mean charges of an element differed by 0.01 e in the median, and by about 0.3 e at most, in perchlorates, where our DFT code's match a calculation with all the electrons."}, "notes": ["A Bader charge is not an oxidation state: in a salt it's usually smaller, and in an alloy it also counts how the atoms share the space.", "Our own script averages the atoms' charges, and gives any maximum of the density on a bond between two like atoms of a non-metal or metalloid to those atoms.", "Electrons between the atoms, as in an electride, count as an atom's unless the density has a maximum there.", "The values leave out spin–orbit coupling."], "caution": "The crystal's structure or ground state is in some doubt; see the notes after the results.", "values": {"mean_charges_e": {"Ba": 1.24, "Ag": -1.37, "Tl": -1.81, "I": -0.89}, "mean_basin_volumes_Å3": {"Ba": 32.8, "Ag": 48.7, "Tl": 59.7, "I": 54.7}}, "structure": {"cell": {"a": 8.313, "b": 4.736, "c": 9.273, "beta": 107.01}, "sites": [["Ba", "2m", 0.252, 0, 0.7695], ["Ba", "2n", 0.2405, 0.5, 0.2235], ["Ag", "1a", 0, 0, 0], ["Tl", "1e", 0.5, 0.5, 0], ["I", "1f", 0, 0.5, 0.5], ["I", "1g", 0.5, 0, 0.5]], "relaxed_in": "r²SCAN+rVV10", "starting_structure": "a calculated one from the Alexandria database"}, "ground_state": {"method": "r²SCAN+rVV10", "program": "our DFT code", "energy_above_hull_meV_per_atom": 61, "magnetic_order": "ferromagnetic", "kind_of_order_is_decided_in_this_method": false}, "notes_on_the_results": {"notes": ["The remaining notes are on the crystal's structure and ground state.", "The magnetic order is undecided, since no order with opposed spins was tried. DFT often gives a metal weak moments that the real one lacks, so this one's may not be real."]}, "run_times": {"this_property": ["Our DFT code, r²SCAN+rVV10 single point with Bader charges, 2 runs (8 atoms, 270 k-points, spin-polarised): 69 s to 1.9 min each on 16 vCPUs."]}}